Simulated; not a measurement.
{"formula": "VMnP", "space_group": "Pnma", "property": "magnetic ground state among collinear orders", "method": {"name": "r²SCAN", "program": "dft", "known_error": "On metals of V to Ni other than oxides and halides in our tests, it told rightly whether a magnet has a net moment or is an antiferromagnet in 82 of 96, made strong magnets' net moments 14% too large on average, and gave moments to 13 of 22 that have no magnetic order. Its competing phases and elements may have used any of our builds. Put on one zero, their energies agreed within 0.13 meV per atom in nine of ten, but about one magnetic run in fifty ended in another state."}, "notes": ["The moments are spins alone, and a site's is that within a sphere whose radius is about 0.4 of its atom's shortest bond.", "Plain r²SCAN's moments in the antiferromagnetic metals that we tested were about right where the measured ones are large, but 1 to 2 μB too high where those are about 2 μB or less. Plain r²SCAN also gives moments, small or large, to many metals that have no magnetic order."], "caution": "Some of these results are doubtful; see the notes after them.", "values": {"magnetic_order": "antiferromagnetic", "kind_of_order_is_decided_in_this_method": true, "net_moment_μB_per_formula_unit": 0.0, "site_moments_μB": {"V": [0.08, -0.08], "Mn": [2.21, -2.21]}, "list_of_orders": [{"order": "the ground state's order (spins opposed in none of the Mn–Mn pairs at 2.52 Å, all at 4.04 Å and all at 5.25 Å)", "energy_meV_per_magnetic_atom": -60}, {"order": "spins opposed in none of the Mn–Mn pairs at 2.52 Å, half at 4.04 Å and half at 5.25 Å", "energy_meV_per_magnetic_atom": -50}, {"order": "parallel spins", "energy_meV_per_magnetic_atom": 0}, {"order": "spins opposed in all of the Mn–Mn pairs at 2.52 Å, all at 4.04 Å and all at 5.25 Å", "energy_meV_per_magnetic_atom": 3.4}]}, "structure": {"cell": {"a": 5.968, "b": 3.367, "c": 7.138}, "sites": [["V", "4c", 0.0355, 0.25, 0.1641], ["Mn", "4c", 0.1417, 0.25, 0.5618], ["P", "4c", 0.2584, 0.25, 0.8649]], "relaxed_in": "r²SCAN", "starting_structure": "a calculated one from the Open Quantum Materials Database"}, "ground_state": {"method": "r²SCAN", "program": "dft", "energy_above_hull_meV_per_atom": 0}, "notes_on_the_results": {"notes": ["By their coarse meshes of k-points, the list's energies can be several meV off.", "Spins are parallel out to 3.37 Å, and opposed in all of the Mn–Mn pairs at 4.02 Å and in all at 4.15 Å. The spins form (100) layers 1.3 to 1.7 Å apart, two up and two down.", "This is the lowest state found from 19 collinear starts. The list's distances and energies, per Mn, are from rougher runs with fewer k-points, on the structure relaxed from parallel spins. With the two compared states relaxed and with the full k-points, this state lies 71 meV per Mn below parallel spins. The list leaves out further states, from +5.5 up."]}}